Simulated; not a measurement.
{"material": "amorphous SiO₂/largely crystalline HfO₂ with an oxide layer of 75% Al and 25% Pb", "family": "dipole layers between amorphous silica and largely crystalline hafnia", "design": {"dopant": "Pb", "codopant": "Al", "share": 75}, "added_cations_1e14_per_cm2": {"Al": 5.44, "Pb": 1.81}, "method": "Learned potentials made this structure. NEP89 quenched the two films, and PET-MAD relaxed them, and then, with every mass set to 25 u, melted the middle of the stack at 5000 K, held it at 3200 K for 4.5 ps, cooled it to 1400 K in 9 ps and then to 100 K, and relaxed it. r²SCAN at 500 eV (PAW, Γ point, dipole correction) then relaxed it for up to 12 steps, towards 0.12 eV/Å. Atoms tagged 0 stayed where the potentials put them, and those tagged 2 moved as one body. The undoped stacks' and crystalline oxides' values were calculated beforehand in the DFT code, with the same PAW files. A threshold shift is the vacuum step of a blank, which is the same stack with a layer of HfO₂, less this stack's.", "check_against_measurements": "This method missed its check: for six elements, differences between mean shifts were 0.32 V off, where 0.25 was allowed and predicting no change gives 0.44. That supports a large change's direction, and not its size. The other quantities are unchecked. Measured with Al alone, in other stacks: +40 mV for each 10¹⁴/cm² (Suarez-Segovia et al., IEEE Electron Device Letters), and +0.12 V for 0.56 nm of its oxide (Zheng et al., IEEE Transactions on Electron Devices, 2022). No measured shift was compared for Pb.", "limits": "There is no silicon channel, gate metal or fixed charge, and the layer was put at the interface by hand. The potentials have no explicit long-range electrostatics. PET-MAD's energies favour large dipoles more than r²SCAN's do, so it probably exaggerates differences between layers. The slab's free faces can set its gap. The melt's height is fixed by an assumed volume for each oxide, which the added thickness mostly repeats.", "note": "This is one small glass. Its step scatters from glass to glass by 0.6 to 1.2 V, depending on the layer, so only the mean of many is a prediction. A state's shares are as the DFT code divides it among the atoms, and another division would give other shares.", "zero_of_the_shifts": "The blank only adds HfO₂ to HfO₂, which should shift nothing, yet its vacuum step lies 0.26 ± 0.05 V from that of the stack with no layer, for an unknown cause. So the zero of these shifts is unsure by about that much, and those from the blank were mostly more negative than the measured ones. This layer's mean shift is negative from the blank and positive from the stack with no layer, so the calculation doesn't show which way it moves a threshold.", "threshold_shift_of_all_cells_V": {"mean": -0.208, "standard_error": 0.081, "cells": 128, "mean_from_the_stack_with_no_layer": 0.057}, "r2SCAN": {"vacuum_step_hafnia_less_silica_eV": -0.006, "slab_gap_eV": 3.424, "highest_filled_state_shares": {"O": 0.95, "Si": 0.0, "Hf": 0.05, "Al": 0.0, "Pb": 0.0}, "lowest_empty_state_shares": {"O": 0.42, "Si": 0.05, "Hf": 0.01, "Al": 0.0, "Pb": 0.52}, "threshold_shift_V": -1.612, "largest_force_left_eV_per_angstrom": 0.118, "dopants": {"Al": {"effective_coordination_number": 4.05, "oxygen_bond_angstrom": 1.783, "share_of_its_oxygens_on_Si": 0.55, "share_of_its_oxygens_on_Hf": 0.55}, "Pb": {"effective_coordination_number": 2.55, "oxygen_bond_angstrom": 2.319, "share_of_its_oxygens_on_Si": 0.67, "share_of_its_oxygens_on_Hf": 0.5}}, "Si_O_Si_bridges": 39, "oxygens_on_one_Si": 18, "O_O_bonds": 0}, "structure_from_the_learned_potentials": {"cell_angstrom": [10.5, 10.5, 29.0], "elements": "O O O O O O Si Si O Si Si O Si Si O O O Si O O O O O Si O Si O O O O O O Si O O Si Si Si O Si O O O O Si O O O Si O O Si Si Si O Si O O O Si O Si O O O Si O O O Si O O O Hf O Hf O O Hf O O O O O Hf Hf O O O O O O Hf O Hf O O O O Hf O O O O O O Hf Hf Hf Hf O O Hf O O O Hf Hf O O O Hf O O O Hf Hf Hf O Hf O O O Hf Hf O O Hf O O O O O Hf O O Al Al O Al O O Al O O O O O Al Al O Pb Pb", "tags": "0100101101011100000011111000011001011101100101010000111000100011111111112112211222121222121121121111222111121211222221222121222221211211121121111111111111111111111", "positions_angstrom": [[6.141, 8.973, 7.482], [1.929, 5.089, 12.697], [9.391, 1.949, 9.242], [10.166, 5.298, 6.436], [0.835, 7.718, 10.059], [6.963, 2.756, 8.594], [8.326, 3.223, 9.383], [2.341, 2.168, 16.556], [1.742, 6.793, 5.664], [5.106, 8.92, 10.535], [8.683, 5.002, 7.042], [8.482, 9.273, 13.434], [6.843, 4.045, 11.901], [4.699, 10.226, 13.221], [5.403, 3.307, 6.636], [3.148, 7.397, 7.84], [1.824, 9.548, 8.165], [3.17, 6.574, 6.436], [3.683, 3.306, 8.614], [4.172, 9.455, 9.231], [6.662, 9.179, 11.052], [7.047, 3.111, 16.599], [10.278, 5.662, 11.485], [2.985, 3.752, 10.052], [5.038, 7.34, 10.321], [0.199, 6.823, 6.186], [8.494, 9.266, 6.758], [4.538, 7.1, 5.707], [6.724, 8.22, 5.186], [3.551, 2.701, 11.145], [5.88, 2.816, 12.357], [7.877, 6.436, 6.82], [0.592, 8.653, 8.752], [1.378, 3.803, 10.341], [10.077, 9.801, 9.235], [9.026, 0.417, 9.68], [10.454, 7.301, 11.394], [8.135, 9.238, 11.803], [7.638, 0.006, 8.996], [6.679, 5.749, 14.413], [0.358, 0.444, 13.873], [3.407, 5.007, 6.687], [8.854, 4.558, 8.615], [0.718, 8.095, 12.614], [5.357, 8.448, 6.125], [5.986, 7.183, 14.059], [4.016, 9.436, 6.467], [3.8, 1.073, 13.028], [8.147, 7.855, 5.976], [7.968, 3.675, 6.356], [6.979, 1.038, 6.649], [7.304, 10.127, 7.469], [4.285, 2.592, 12.604], [4.985, 5.79, 10.025], [6.888, 9.361, 15.831], [4.506, 4.257, 7.603], [0.11, 7.644, 7.588], [5.345, 5.358, 8.516], [8.836, 0.163, 11.277], [3.329, 9.028, 7.915], [9.567, 7.525, 5.208], [6.842, 2.643, 6.984], [8.043, 3.462, 10.955], [3.468, 3.373, 16.517], [4.279, 9.415, 11.838], [8.427, 2.549, 16.044], [3.484, 5.277, 10.324], [6.23, 0.155, 13.393], [5.994, 5.044, 10.985], [0.824, 4.403, 11.816], [4.269, 9.333, 14.476], [0.333, 2.981, 12.604], [10.298, 3.574, 23.812], [3.088, 9.33, 17.045], [10.265, 2.382, 19.748], [10.296, 10.264, 22.286], [5.046, 9.146, 21.999], [9.413, 2.389, 17.333], [3.538, 4.349, 18.462], [5.046, 6.424, 21.8], [5.047, 3.894, 21.99], [6.794, 3.574, 23.809], [4.666, 2.906, 19.114], [8.546, 9.149, 21.994], [5.172, 1.086, 19.715], [6.796, 5.012, 22.28], [10.299, 6.38, 23.752], [10.294, 1.13, 23.763], [6.824, 10.365, 20.127], [1.545, 9.144, 21.995], [10.474, 5.055, 16.565], [3.092, 5.332, 20.163], [1.545, 7.672, 23.383], [3.257, 0.362, 20.147], [1.394, 6.55, 16.391], [8.547, 3.899, 21.997], [10.278, 10.34, 20.174], [4.826, 8.227, 16.854], [3.001, 0.724, 16.435], [6.662, 9.245, 17.911], [5.054, 1.173, 21.802], [8.546, 6.426, 21.797], [3.293, 8.82, 23.814], [1.811, 2.494, 18.14], [1.63, 5.212, 18.141], [4.974, 10.327, 18.183], [6.634, 4.03, 18.395], [1.546, 2.425, 23.388], [8.454, 6.375, 19.661], [5.046, 7.673, 23.386], [1.915, 8.494, 15.506], [7.917, 6.003, 15.394], [10.298, 5.01, 22.28], [3.297, 6.377, 23.755], [1.551, 6.421, 21.797], [10.294, 8.821, 23.81], [3.296, 10.258, 22.285], [1.39, 0.995, 19.62], [6.796, 6.38, 23.754], [6.797, 8.822, 23.812], [8.547, 1.179, 21.802], [10.381, 3.91, 18.322], [1.548, 3.892, 21.993], [10.191, 7.663, 19.122], [3.298, 3.571, 23.811], [3.297, 5.01, 22.281], [8.545, 7.676, 23.382], [5.048, 2.426, 23.384], [3.299, 1.129, 23.755], [8.612, 1.096, 19.651], [1.542, 1.172, 21.805], [7.248, 7.628, 18.773], [5.552, 4.843, 15.039], [6.796, 10.264, 22.287], [0.087, 8.831, 14.582], [9.255, 3.49, 14.876], [0.051, 6.713, 14.735], [8.547, 2.426, 23.389], [7.041, 2.272, 19.355], [9.99, 8.767, 16.426], [6.801, 1.132, 23.763], [2.872, 5.802, 15.382], [2.248, 7.636, 18.039], [1.467, 6.577, 19.676], [3.679, 3.501, 13.716], [7.367, 4.953, 13.118], [0.022, 2.238, 14.269], [3.932, 4.391, 15.153], [8.555, 10.151, 18.189], [7.523, 10.355, 14.517], [1.221, 2.502, 15.485], [6.927, 5.113, 20.171], [5.507, 8.345, 15.256], [8.441, 1.196, 15.13], [10.389, 5.245, 20.081], [1.272, 10.088, 18.155], [8.954, 7.942, 11.254], [5.125, 5.206, 17.866], [9.466, 5.334, 15.192], [10.15, 9.215, 18.159], [8.548, 4.854, 18.294], [1.316, 0.81, 11.915], [2.905, 6.927, 13.189]]}, "structure_after_r2SCAN": {"cell_angstrom": [10.5, 10.5, 29.0], "elements": "O O O O O O Si Si O Si Si O Si Si O O O Si O O O O O Si O Si O O O O O O Si O O Si Si Si O Si O O O O Si O O O Si O O Si Si Si O Si O O O Si O Si O O O Si O O O Si O O O Hf O Hf O O Hf O O O O O Hf Hf O O O O O O Hf O Hf O O O O Hf O O O O O O Hf Hf Hf Hf O O Hf O O O Hf Hf O O O Hf O O O Hf Hf Hf O Hf O O O Hf Hf O O Hf O O O O O Hf O O Al Al O Al O O Al O O O O O Al Al O Pb Pb", "tags": "0100101101011100000011111000011001011101100101010000111000100011111111112112211222121222121121121111222111121211222221222121222221211211121121111111111111111111111", "positions_angstrom": [[6.141, 8.973, 7.482], [1.79, 5.09, 12.666], [9.391, 1.949, 9.242], [10.166, 5.298, 6.436], [0.831, 7.685, 10.024], [6.963, 2.756, 8.594], [8.322, 3.222, 9.387], [2.124, 2.127, 16.375], [1.742, 6.793, 5.664], [5.079, 8.899, 10.532], [8.683, 5.002, 7.042], [8.431, 9.206, 13.37], [6.83, 4.062, 11.908], [4.674, 10.221, 13.198], [5.403, 3.307, 6.636], [3.148, 7.397, 7.84], [1.824, 9.548, 8.165], [3.17, 6.574, 6.436], [3.683, 3.306, 8.614], [4.172, 9.455, 9.231], [6.639, 9.15, 10.999], [6.818, 3.003, 16.392], [10.203, 5.606, 11.358], [2.979, 3.73, 10.049], [4.989, 7.322, 10.321], [0.199, 6.823, 6.186], [8.494, 9.266, 6.758], [4.538, 7.1, 5.707], [6.724, 8.22, 5.186], [3.624, 2.674, 11.085], [5.886, 2.845, 12.434], [7.877, 6.436, 6.82], [0.592, 8.653, 8.752], [1.376, 3.727, 10.335], [10.077, 9.801, 9.235], [9.025, 0.414, 9.68], [10.411, 7.242, 11.323], [8.107, 9.195, 11.744], [7.638, 0.006, 8.996], [6.573, 5.796, 14.333], [0.255, 0.385, 13.713], [3.407, 5.007, 6.687], [8.854, 4.558, 8.615], [0.674, 8.017, 12.541], [5.357, 8.448, 6.125], [5.952, 7.254, 13.962], [4.016, 9.436, 6.467], [3.806, 1.077, 12.997], [8.147, 7.855, 5.976], [7.968, 3.675, 6.356], [6.979, 1.038, 6.649], [7.304, 10.127, 7.469], [4.28, 2.594, 12.579], [4.948, 5.776, 10.024], [6.808, 9.399, 15.774], [4.506, 4.257, 7.603], [0.11, 7.644, 7.588], [5.345, 5.358, 8.516], [8.805, 0.136, 11.263], [3.329, 9.028, 7.915], [9.567, 7.525, 5.208], [6.842, 2.643, 6.984], [8.015, 3.456, 10.954], [3.258, 3.325, 16.337], [4.253, 9.4, 11.827], [8.253, 2.557, 15.887], [3.44, 5.269, 10.307], [6.213, 0.122, 13.33], [5.941, 5.006, 10.975], [0.735, 4.355, 11.77], [4.209, 9.359, 14.462], [0.192, 2.937, 12.517], [10.099, 3.528, 23.609], [2.982, 9.307, 16.89], [10.084, 2.347, 19.582], [10.097, 10.218, 22.084], [4.848, 9.1, 21.796], [9.187, 2.359, 17.202], [3.355, 4.32, 18.274], [4.847, 6.378, 21.597], [4.848, 3.848, 21.787], [6.596, 3.529, 23.606], [4.466, 2.885, 18.951], [8.347, 9.103, 21.791], [4.961, 1.06, 19.521], [6.597, 4.967, 22.077], [10.1, 6.334, 23.549], [10.095, 1.085, 23.561], [6.603, 10.298, 19.886], [1.347, 9.098, 21.792], [10.32, 5.004, 16.407], [2.921, 5.297, 19.972], [1.347, 7.626, 23.181], [3.065, 0.306, 19.961], [1.225, 6.517, 16.251], [8.348, 3.853, 21.795], [10.088, 10.29, 19.957], [4.748, 8.176, 16.774], [2.785, 0.686, 16.235], [6.49, 9.241, 17.858], [4.855, 1.127, 21.6], [8.348, 6.381, 21.594], [3.094, 8.774, 23.611], [1.616, 2.456, 17.965], [1.46, 5.194, 17.971], [4.738, 10.334, 17.972], [6.445, 3.977, 18.22], [1.348, 2.379, 23.186], [8.289, 6.312, 19.467], [4.847, 7.627, 23.184], [1.82, 8.428, 15.332], [7.733, 5.977, 15.418], [10.1, 4.965, 22.078], [3.098, 6.332, 23.553], [1.352, 6.376, 21.595], [10.096, 8.776, 23.608], [3.097, 10.212, 22.083], [1.215, 0.954, 19.433], [6.597, 6.335, 23.552], [6.598, 8.776, 23.61], [8.349, 1.133, 21.6], [10.216, 3.88, 18.159], [1.349, 3.846, 21.791], [10.032, 7.607, 18.9], [3.099, 3.526, 23.608], [3.098, 4.964, 22.078], [8.347, 7.631, 23.179], [4.849, 2.381, 23.182], [3.1, 1.084, 23.552], [8.445, 1.095, 19.449], [1.344, 1.126, 21.603], [7.11, 7.596, 18.619], [5.382, 4.88, 14.796], [6.598, 10.219, 22.085], [0.002, 8.824, 14.455], [9.046, 3.513, 14.739], [-0.156, 6.71, 14.635], [8.348, 2.38, 23.186], [6.832, 2.215, 19.171], [9.867, 8.831, 16.266], [6.602, 1.086, 23.56], [2.721, 5.78, 15.27], [2.123, 7.614, 17.882], [1.308, 6.552, 19.496], [3.525, 3.49, 13.603], [7.369, 5.042, 13.064], [-0.261, 2.131, 14.159], [3.786, 4.384, 15.038], [8.397, 10.134, 18.023], [7.5, 10.312, 14.453], [0.961, 2.442, 15.348], [6.734, 5.067, 19.958], [5.458, 8.355, 15.205], [8.459, 1.216, 14.914], [10.212, 5.206, 19.886], [1.135, 10.043, 17.993], [8.922, 7.91, 11.167], [4.939, 5.134, 17.618], [9.276, 5.329, 15.077], [9.994, 9.208, 18.018], [8.364, 4.789, 18.104], [1.325, 0.863, 11.873], [2.833, 6.919, 13.128]]}, "run_times": ["melt and quench of 2 cells with the learned potential PET-MAD, 64 runs (163 atoms): 2,264 to 5,360 s each on 4 vCPUs (AMD EPYC, Intel Xeon).", "r²SCAN relaxation, 128 runs (163 atoms): 98 to 851 s each on 16 vCPUs (AMD EPYC, Intel Xeon).", "HSE06 single point, 4 runs (163 atoms): 408 to 839 s each on 16 vCPUs (AMD EPYC, Intel Xeon)."]}